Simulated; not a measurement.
{"step": "AlH(CH3)2Cl* + NiCl* → AlH(CH3)Cl* + Ni(CH3)Cl*", "face": "NiAl(110)", "about": "Part of a network of reactions for the thermal atomic layer deposition of NiAl on itself. The slab was cut from the crystal at rev-vdW-DF2's lattice (a = 2.881 Å), and is 6.2 Å thick, with its lowest 50% of atoms held and Al and Ni outermost. In rev-vdW-DF2 it had the lowest surface energy of 8 endings of 5 low-index faces that aren't polar, each in its smallest cell, at chemical potentials midway between those of the film's equilibria with its two neighbouring solids. In rev-vdW-DF2's tests of this slab with Cl, CO and an adatom, a finer k-mesh than the energies' moved an energy of adsorption by up to 0.02 eV (1.2%), a wider cell (where the site was the same) by 0.01 eV (1.1%), and more held layers by 0.04 eV (2.9%), where the percentages are of those energies' mean size.", "method": "Plane-wave PAW DFT in our DFT code. rev-vdW-DF2 made the structures and vibrations, from starts that learned potentials proposed, and r²SCAN+rVV10, optB88-vdW and RPBE are single points on those structures. optB88-vdW is close kin to rev-vdW-DF2, so their agreement shows little, and RPBE has no dispersion, so it binds large fragments too weakly. A star marks what is adsorbed. Each fragment is alone in its cell on a clean face, where a film that grows is crowded and rough. Energies are electronic, with no zero-point energy unless they say so. The slab is Al32Ni32, with its lowest 32 atoms held, in a cell of 0.94 nm² by 25 Å, with a dipole correction. Its k-mesh is 2×2 shifted for structures and 3×3 for energies, which are extrapolated from a Gaussian smearing of 0.2 eV. Each energy had a search for lower electronic states. rev-vdW-DF2's also tested for a magnet, and the other methods have spin only where it found one. Wavenumbers are with the slab held still, so by the reduced mass the stretch of a bond to one of its atoms is too low, by up to about half where that atom is much the lighter. Reactants and products are each at their lowest found, and apart, from runs that aren't among those timed here. Atoms count as bonded within 1.22 times the sum of their covalent radii plus 0.1 Å, and hollows of different stacking aren't told apart.", "search": "The learned potential PET-MAD began 36 scans and 80 guesses with the bonds half made, and refined the lowest. Another learned potential climbed from 32 copies of the lowest tops. DFT tried 4 of the lowest paths, and a lower one may exist. Moves between sites and conformers are taken to be faster than the step. One calculator jumped between all these structures, which is the likely cause of any warning on its trajectory's energy.", "known_errors": ["Against 15 barriers of small molecules on Ru, Rh, Ir and NiAl, derived from measurements (three are those of functionals that match molecular beams, one of them RPBE), the mean absolute error was 0.41 eV (46% of the mean size) in rev-vdW-DF2, 0.50 (55%) in r²SCAN+rVV10, 0.35 (39%) in optB88-vdW and 0.16 (18%) in RPBE. On average rev-vdW-DF2 put the 7 from the gas 0.56 eV (77%) too low, the 5 splittings on the surface 0.29 eV (31%) too low and the 3 recombinations 0.28 eV (22%) too high. In rev-vdW-DF2, 29 differences between them of over 0.2 eV (0.87 on average) were 58% off, and 86% had the right sign. So rev-vdW-DF2 missed our pass mark (0.2 eV and 25%, with differences under 50% off and 85% right in sign). RPBE met it. Trends between faces are barely tested. No measured case had a halogen, a precursor or a large ligand, or was on Mo or a silicide.", "In all 26 whole reactions that were checked against tabulated enthalpies (of metal halides, carbonyls and RuO₄), all four methods put the way from the gaseous precursor to the film too far uphill, by a mean 1.6 to 1.9 eV a molecule (47% to 57% of the mean size). Their spread doesn't show this error, and how it's shared among the steps is unknown.", "A random 162 steps were searched again on PET-MAD alone, about three times as hard and from another seed. In rev-vdW-DF2 its top was over 0.1 eV lower (about 14% of a typical barrier) in 24, and that much higher in 11. Only 10 of the lower ones were converged saddles that lead to the products, and those were at most 0.5 eV lower.", "As a test of the program alone, VASP made r²SCAN+rVV10 single points on the same structures for 1099 steps of smaller fragments without spin. Its barriers differed from our DFT code's by a mean 0.004 eV (0.6% of their mean size), and by at most 0.03."], "outcome": "On the lowest proposed path DFT couldn't converge this step's saddle, so the barrier is only an estimate, which may be too high or too low. The top is no stationary point: DFT relaxed it with its reacting coordinates held where PET-MAD's path was highest, and with springs on any other bond within the adsorbate that was about to part. Its distances from the slab were held too, as a first relaxation slid away from that point or was otherwise unsound. ", "reaction_energy_eV": {"rev-vdW-DF2": -0.92, "r²SCAN+rVV10": -1.27, "optB88-vdW": -0.69, "RPBE": -0.68, "range": "0.59 eV, 66% of their mean size (0.58 eV without RPBE)", "signs": "agree"}, "in_rev-vdW-DF2": {"apart": {"AlH(CH3)2Cl*": "Cl to 1 Al; H to 1 Al", "NiCl*": "Ni to 2 Al and 2 Ni; Cl to 1 Al", "AlH(CH3)Cl*": "Al to 2 Al and 2 Ni; Cl to 1 Al; H to 1 Ni", "Ni(CH3)Cl*": "Ni to 2 Al and 2 Ni; C to 1 Al; Cl to 1 Al"}, "at_the_top": {"bonds_to_the_slab_Å": {"Al1–Al(s)": [3.13], "Cl10–Ni(s)": [2.38], "H11–Al(s)": [1.66], "Ni12–Ni(s)": [2.34, 2.38], "Ni12–Al(s)": [2.46, 2.5]}, "own_bonds_Å": {"Al1–C2": 1.97, "Al1–C6": 1.96, "Al1–Cl10": 2.29, "Al1–H11": 1.71, "Ni12–Cl13": 2.07}, "bader_charge_e": -1.49, "bader_charges_e": {"Al1": 2.27, "C2": -0.72, "C6": -0.72, "Cl10": -0.72, "Ni12": -0.29, "Cl13": -0.5}, "work_function_eV": {"clean": 4.89, "with_it": 5.44}, "d_band_centre_of_the_bonded_atoms_when_clean_eV": -1.53, "largest_move_of_a_slab_atom_Å": 0.18, "wavenumbers_cm-1": "24i 16 23 41 59 83 101 110 116 129 133 140 150 161 171 205 312 399 405 538 593 623 656 681 696 791 1175 1184 1384 1389 1396 1400 1853 2920 2929 2988 2994 2996 3021"}}, "run_times": ["a search for a fragment's poses with the learned potential PET-MAD (75 atoms): 469 s on 16 vCPUs (AMD EPYC).", "a search for a step's saddles with the learned potential PET-MAD (77 atoms): 3,528 s on 16 vCPUs (AMD EPYC).", "rev-vdW-DF2 search for a saddle and its ends in our DFT code, with the learned potential PET-MAD choosing the steps (77 atoms): 1,395 s on 16 vCPUs (AMD EPYC).", "rev-vdW-DF2 relaxation of a slab in our DFT code (64 atoms): 23 s on 16 vCPUs (AMD EPYC).", "rev-vdW-DF2 single point on a slab in our DFT code, with a search for lower electronic states, 3 runs (64 to 77 atoms): 12 to 302 s each on 16 vCPUs (AMD EPYC).", "r²SCAN+rVV10 single point on a slab in our DFT code, with a search for lower electronic states, 2 runs (64 to 77 atoms): 68 to 159 s each on 16 vCPUs (AMD EPYC).", "optB88-vdW single point on a slab in our DFT code, with a search for lower electronic states, 2 runs (64 to 77 atoms): 25 to 51 s each on 16 vCPUs (AMD EPYC).", "RPBE single point on a slab in our DFT code, with a search for lower electronic states, 2 runs (64 to 77 atoms): 17 to 36 s each on 16 vCPUs (AMD EPYC).", "searches for saddles and their ends with a learned potential, and not DFT (77 atoms): 30 s on one shared H100.", "rev-vdW-DF2 relaxation of a held top in our DFT code, with the learned potential PET-MAD choosing the steps (77 atoms): 59 s on 16 vCPUs (AMD EPYC).", "rev-vdW-DF2 force constants of an adsorbate by finite differences in our DFT code, 3 runs (77 atoms): 272 to 398 s each on 16 vCPUs (AMD EPYC)."]}